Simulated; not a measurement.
{"film": "TiSi2", "face": "C54-TiSi₂(131)", "precursor": "TiBr4", "co_reactants": ["SiH4"], "about": "A calculated cycle of thermal atomic layer deposition (ALD), in growth on one face of the film itself, so it says nothing of nucleation on another material. Its values are calculated, and use a measurement only where they say so. The precursor and the process may never have been tried, and volatility wasn't calculated. * marks an adsorbed species, (g) a gas and (s) a solid. Formulas show which atoms are joined, and no multiple bonds.", "caveat": "In rev-vdW-DF2's tests of this slab with Cl, CO and an adatom, a finer k-mesh than the energies' moved an energy of adsorption by up to 0.01 eV (0.8%), a wider cell (where the site was the same) by 0.008 eV (0.5%), and more held layers by 0.01 eV (0.7%), where the percentages are of those energies' mean size. By rev-vdW-DF2's static energies this ending would take up more Si even at the film's Si-poor limit, so a lone fragment here binds to a face that would probably be partly covered. The film is taken to be this form of the crystal, though it may grow in another, or be amorphous.", "series": ["Thermal ALD on C54-TiSi₂(131) with SiH4, in which the metal's precursor changes", "Thermal ALD on C54-TiSi₂(131) from TiBr4, in which the co-reactant changes", "Thermal ALD from TiBr4 and SiH4, in which the film or its face changes"], "conditions": "TiBr4 at 10 Pa for 2 s, then SiH4 at 100 Pa for 10 s, each followed by 5 s in vacuum.", "method": {"slab": "The slab was cut from the crystal at rev-vdW-DF2's lattice (a = 4.805, b = 8.267, c = 8.541 Å), and is 7.5 Å thick, with its lowest 50% of atoms held and Si and Ti outermost. In rev-vdW-DF2 its surface energy is 10% above that of the lowest face that was tried, (111), at chemical potentials midway between those of the film's equilibria with its two neighbouring solids.", "dft": "Plane-wave PAW DFT in our DFT code. Each adsorbed fragment and each step was calculated alone on a slab about 11 to 14 Å wide. Learned potentials proposed poses and paths, and rev-vdW-DF2 gave the structures and the adsorbates' harmonic vibrations. r²SCAN+rVV10, optB88-vdW and RPBE are single points on those. optB88-vdW is close kin to rev-vdW-DF2, so their agreement shows little. RPBE has no dispersion, and can leave a molecule unbound on those structures, which acts as a false barrier to its landing, so its kinetics means little for bulky precursors.", "network": "The steps were listed by rule: the loss of each ligand, the scissions of small fragments, chosen transfers of H and of ligands, and the ways to volatile products. A step outside that list may be faster. A metal complex or silane that any of our cycles doses is taken only in the pose in which it lands, even where a step makes it on the face. Some have a form that is lower by 0.2 to about 2 eV, so such a step can be far too slow.", "rates": "Harmonic transition-state theory, on the adsorbates' own modes less a saddle's lowest, with those under 50 cm⁻¹ raised to that, and ideal gases with their full entropy. There's no tunnelling, and equivalent paths count once. Diffusion and a molecule's landing in its adsorbed state are assumed to have no barrier. An atom joins or leaves a solid, with no barrier, as a bare adatom. On a flat face a lone one usually lies well above the solid, so the last ligand may leave more easily at a real step or island. A metal atom can also do so with one of the face's O, as at a kink, and in a further run with one halogen. Either can give etching, which may or may not be real. Where DFT's layers of a compound film's own elements, or of Al or Zn, gather into islands, atoms also pass straight between those and the solids, which can speed etching as well as growth, though a step's values are a lone adatom's. Other atoms first have to leave theirs.", "simulation": "Our own mean-field rate equations, with 15 sites a nm² and nothing fitted to measurements, ran from the clean face for up to 100 cycles. Residues can go on building up for thousands, so even a growth that isn't marked as still changing may later fall, or stop. By-products never return, one with a metal, Si or B but no C or H leaves no faster than its vapour pressure in that functional allows (where it isn't also a reactant, and the calculated solids and 100 Pa of O2 can make it up; RPBE's is often many powers of ten above the others', and can give false etching), and the face keeps its structure. In a cycle, residues stay on top and block the face, and a solid that their chemical potentials favour is only noted. The precursor was also run by itself, on the steps that all its cycles on this face share, and once more with its metal's carbides, nitrides, oxides and phosphides free to grow and one atomic layer of the film within reach. Any carbon of its own can also become graphite, with no barrier, in a third such run, and in no other. In those three its own O, and its N except on a nitride, are crowded as its other fragments are. No other solid has a surface of its own, so the model can miss the growth of an oxide that ends a real window. The cycles ended sooner only where they repeated exactly, or were very slow to integrate. Any others are marked as still changing if their deposit varied by over 5% plus 0.005 atoms a nm² in the last 30, unless they swing. A swing's mean can depend on the time steps. The metal and each calculated compound of the film's two elements can grow, with no barrier to nucleation or to mixing, though a bare metal atom reaches a compound only through its pure solid, and one atomic layer of the earlier film can react in each cycle, or in the whole of a reactant's run by itself. Many windows rest on that depth. Si or B that nothing takes up stays adsorbed, so its dose limits itself by assumption. Bare foreign adatoms that are under 1e-20 a site name no solid, unless the face also holds islands of them, or bare carbon chains.", "crowding": "A fragment's binding weakens as in DFT's layers of it, or of one with the same two or more atoms other than H, and steeply beyond the densest, which a small cell can make too sharp for a large ligand. Any other, and NH3, is raised by the layer's spreading pressure times its van der Waals footprint, and if it's volatile by at most its binding. Any attraction in DFT's layers is left out, unless single atoms gather into islands. A gas with a calculated vapour pressure counts as volatile above 1e-4 Pa, a sharp switch that can itself start or stop the growth. Only this cycle's own layers lend their curves, so another cycle on this face may crowd the same fragment differently. A molecule that may lie on top of the layer takes almost no room, so one that evaporates slowly can pile up past a layer. A metal complex's saddle is raised as its reactants are, and any other by the mean of its two sides. There are no hydrogen bonds between unlike species, so NH3 and H2O are hindered too much. In 5678 of our rev-vdW-DF2 calculations of a fragment or a saddle in a layer of another, made after this rule was chosen, the mean rise was 0.52 eV, and 0.80 eV by this rule, whose mean error was 0.50 eV (77% of the rises' mean size). 40% of those layers were of O, CO, Cl or F, and 75% on pure metals. A full layer can jam, since a step's products need their whole size in it, which can give a false lack of growth. Growth can be very sensitive to those sizes: making one residue 7% smaller cut one cycle's a hundredfold, and giving fragments that differ only in H their own sizes, in place of one, moved some onsets by over 200 K, in several functionals alike. The model also assumes that H crowds only H, that bare metal atoms crowd only each other, that a co-reactant's own O, N, halogen, Si, B, Al or Zn species crowd only each other (but for O beside a halide or oxide precursor), and that all the rest crowd each other. In DFT's layers those groups do crowd each other. The assumption stands in for a real layer's defects and for reactions on top of it, so the groups' amounts can add up to more than a real face holds. One further run has a single group."}, "checks_against_measurements": ["This model missed our pass mark against published processes (70% of each outcome right, and temperatures within 50 K, better than guessing their median and 75% in order). So did an earlier version, whose cases guided its changes. It ran at its own doses, on flat faces, and is fitted to no case, but wasn't built blind to any. Growth counted, self-limited or not, at any temperature that the paper tried, unless one foreign solid stayed favoured. The figures are rev-vdW-DF2's. Its new cases are too few for a pass. Of 6 processes that grew the metal, it grew it in 3, but all of those are just old cases with one more dose. In 6 that grew an oxide or a nitride, it grew no metal, but nothing else either. For 7 precursors, its temperatures of decomposition were a mean 219 K from the published ones (42% of the absolute temperature; +162 K with its sign), or 120 K (23%; +40 K) if their carbon can become graphite, against 85 K for guessing their median. Many of the published ones are only upper bounds, and one is disputed. On the old cases, which are no test of the changes, it grew the metal in 19 of the 24 that did (RPBE in 4, and rev-vdW-DF2 in 2 if every adsorbate crowds every other), and wrongly in 3 of the 11 that didn't. It was off by 78 K (16%; +58 K) in 18 lowest reported temperatures of growth, against 47 K for guessing, and by 267 K (50%; +255 K) in 8 of decomposition, or 126 K (24%; +37 K) with graphite, against 86 K. Temperatures outside 50 to 650 °C count as those ends, and without graphite 9 of the 15 precursors didn't decompose below 650 °C. Most of the processes that grew the metal burn the ligands of Ru, Rh or Ir, and none confirms the model's growth from a chloride, or of a silicide or an aluminide.", "The model also missed our pass mark on published processes for Co, Cu, Ni, Pt, W and four nitrides, with no silicide or aluminide among them. They were listed beforehand, but the model was then changed after runs on closely related cycles, and a few weren't calculated. In rev-vdW-DF2 it grew the metal in 13 of 15 that did (7 if every adsorbate crowds every other, and 4 in RPBE), though two of those were only a Cu precursor's own decomposition. The count stayed at 13 until more of nitrogen's steps were added, which made it 14, but that came after these results had been seen, so the gain is no test. It grew the metal in just 2 of 12 more that had been set aside as poorer tests. It grew a conducting nitride in 2 of 10 that did, and only from 450 °C. Of 28 that gave an oxide, another nitride or nothing, it wrongly grew the conductor in 11 (4 with that crowding), and nothing in 14. With O₂ or O₃ as the only co-reactant, all 12 processes of Co, Cu, Ni and W really gave oxides, but it gave the metal in 7. It was off by a mean 122 K (23% of the absolute temperature; +89 K with its sign) in 11 lowest reported temperatures of growth, most of all on the nitrides, against 79 K for guessing their median. In 11 temperatures of decomposition, many only bounds and none on Cu or Ni, it was off by 264 K (51%; +264 K), or 135 K (26%; +84 K) with graphite, against 66 K. Those figures count as 650 °C the 2 that didn't grow below that, and the 7 that didn't decompose (1 with graphite).", "Against the tabulated enthalpies of 26 whole reactions of 12 precursors (halides, carbonyls and RuO₄), for each molecule of precursor, the mean absolute error was 1.57 eV (47% of the mean size) in rev-vdW-DF2, 1.59 (47%) in r²SCAN+rVV10, 1.94 (57%) in optB88-vdW and 1.76 (52%) in RPBE. Every one was too far uphill in every method, so the methods' spread doesn't show this error. VASP repeated three of them in all but RPBE, and was a further 0.05 to 0.36 eV uphill (2% to 13% of the error). In rev-vdW-DF2, 93 differences between them of over 0.3 eV (5.1 on average) were 15% off, and 95% had the right sign. So rev-vdW-DF2 missed our pass mark (0.5 eV and 15%). For 3 that burn two precursors' ligands, the mean absolute error was 5.53 eV (8.9% of the mean size) in rev-vdW-DF2, 4.46 (7.1%) in r²SCAN+rVV10, 5.67 (9.1%) in optB88-vdW and 4.88 (7.8%) in RPBE. So rev-vdW-DF2 missed our pass mark (the same).", "Against 15 barriers of small molecules on Ru, Rh, Ir and NiAl, derived from measurements (three are those of functionals that match molecular beams, one of them RPBE), the mean absolute error was 0.41 eV (46% of the mean size) in rev-vdW-DF2, 0.50 (55%) in r²SCAN+rVV10, 0.35 (39%) in optB88-vdW and 0.16 (18%) in RPBE. On average rev-vdW-DF2 put the 7 from the gas 0.56 eV (77%) too low, the 5 splittings on the surface 0.29 eV (31%) too low and the 3 recombinations 0.28 eV (22%) too high. In rev-vdW-DF2, 29 differences between them of over 0.2 eV (0.87 on average) were 58% off, and 86% had the right sign. So rev-vdW-DF2 missed our pass mark (0.2 eV and 25%, with differences under 50% off and 85% right in sign). RPBE met it. Trends between faces are barely tested. No measured case had a halogen, a precursor or a large ligand, or was on Mo or a silicide.", "Against 9 binding energies of H, O and small molecules on Ru, Rh and Ir, derived from measurements, the mean absolute error was 0.33 eV (29% of the mean size) in rev-vdW-DF2, 0.49 (43%) in r²SCAN+rVV10, 0.33 (29%) in optB88-vdW and 0.29 (25%) in RPBE. In rev-vdW-DF2, all of them were too strong. RPBE's error is mostly that of NH₃ and two alkanes, which it binds too weakly or not at all. In rev-vdW-DF2, 7 differences between them of over 0.2 eV (0.61 on average) were 25% off, and 100% had the right sign. So rev-vdW-DF2 missed our pass mark (0.2 eV and 25%, with differences under 50% off and 85% right in sign). Trends between faces are barely tested. No measured case had a halogen, a precursor or a large ligand, or was on Mo or a compound."], "this_network": {"fragments": 25, "steps": {"with a saddle": 26, "with no saddle on their lowest proposed path": 4, "with an estimated top": 1, "dropped, since a fragment of theirs falls apart by itself": 2, "left out for want of a value": 1}, "layers": 6, "left_out": ["SiH4* + Br* → SiH3* + HBr*"]}, "how_steps_are_given": "Each functional's list is the reaction energy and the barrier (electronic, in eV), and log10 of the rate constant per second at 200, 300 and 400 °C. All are for the bare face, and count from reactants that lie apart, so crowding changes them. A rate is the constant times each reactant's coverage, and a landing's is for one site at its dose's pressure. The bonds and the prefactor are rev-vdW-DF2's, and the prefactor goes with the electronic barrier at 300 °C. The lists of fastest steps rank only scissions, chosen transfers and desorption, and not additions or most other reverse steps, which may be faster.", "cycle": {"simulation": "rev-vdW-DF2's at 400 °C", "outcome": "self-limited growth", "its last cycle's balance for each Ti atom, to two figures, without traces but with side reactions, which an endless supply of gas can make huge": "9.7 TiBr4(g) + 8.4 SiH4(g) → TiSi2(s) + 8.7 TiBr3(g) + 6.2 SiBr2(g) + 0.14 SiH3Br(g) + 17 H2(g) + 0.053 HBr(g)", "doubt": "For its gases to leave at 400 °C, the model's crowding has to weaken their binding: TiBr3's by at least 1.9 eV. On a real face they may stay, or react in another way.", "route": "One closed route along that cycle's net flows, for one unit of TiSi2. Others run beside it, so its net reaction needn't be the balance.", "net": {"reaction": "TiBr4(g) + 4 SiH4(g) → TiSi2(s) + 2 SiBr2(g) + 8 H2(g)", "electronic energy, and free energy at 200, 300 and 400 °C with each gas at 1 bar, in eV": {"rev-vdW-DF2": [2.36, -0.72, -1.29, -1.88], "r²SCAN+rVV10": [3.25, 0.17, -0.41, -1.0], "optB88-vdW": [2.93, -0.15, -0.73, -1.32], "RPBE": [2.92, -0.16, -0.73, -1.32]}, "agreement": "The functionals agree on the sign at 300 °C, where they differ by up to 0.88 eV, or 111% of its mean size.", "by_other_methods": {"about": "Enthalpy at 298 K, partly from measurement. The gases and the solid's free atoms are in each method, in Gaussians, with rev-vdW-DF2's vibrations. The atoms condense by their elements' measured enthalpies of sublimation (CRC Handbook, 2000), and a compound forms from its elements in rev-vdW-DF2. It has no spin–orbit coupling, whose lowering of a heavy atom would put deposition further downhill. No rate or simulation uses it. Against the tabulated enthalpies of 12 reductions of gaseous halides and oxides by H₂, the mean absolute error was 0.46 eV (20% of the mean size) in ωB97M-V, 0.55 (23%) in ωB97M(2) and 0.35 (15%) in CCSD(T). So ωB97M-V missed our pass mark (0.5 eV and 15%). On the 26 reactions by which the slabs' methods were checked, the mean absolute error was 0.72 eV (21% of the mean size) in ωB97M-V, 0.85 (25%) in ωB97M(2) and 0.32 (9.4%) in CCSD(T). On the 3 that burn ligands, the mean absolute error was 1.68 eV (2.7% of the mean size) in ωB97M-V, 1.68 (2.7%) in ωB97M(2) and 0.32 (2.1%) in CCSD(T) (on the 1 that gave a value). No scored case had Rh or Ir.", "enthalpy_at_25_°C_eV": {"CCSD(T)": 2.07, "ωB97M-V": 1.44, "ωB97M(2)": 2.24}}}, "doses": [{"dose": "TiBr4", "sum": "TiBr4(g) + 3 Br* + 2 Si* → TiBr3* + 2 SiBr2(g)", "steps": [{"step": "TiBr4(g) → TiBr4*", "rev-vdW-DF2": [-3.56, 0.0, 3.6, 3.6, 3.5], "r²SCAN+rVV10": [-3.77, 0.0, 3.6, 3.6, 3.5], "optB88-vdW": [-3.51, 0.0, 3.6, 3.6, 3.5], "RPBE": [-1.71, 0.0, 3.6, 3.6, 3.5]}, {"step": "TiBr4* + Si* → TiBr3* + SiBr*", "rev-vdW-DF2": [0.54, 1.06, 1.6, 3.5, 4.9], "r²SCAN+rVV10": [0.68, 1.11, 1.1, 3.2, 4.6], "optB88-vdW": [0.42, 1.05, 1.6, 3.6, 5.0], "RPBE": [0.21, 1.08, 1.4, 3.4, 4.8], "bonds_at_the_saddle": "Ti–Br 4.17 Å, Br–Si 2.84 Å", "log10_prefactor": 12.9}, {"step": "Br* + Si* → SiBr*", "rev-vdW-DF2": [1.38, 1.52, -3.2, -0.4, 1.6], "r²SCAN+rVV10": [1.57, 1.75, -5.7, -2.4, -0.1], "optB88-vdW": [1.38, 1.51, -3.1, -0.3, 1.7], "RPBE": [1.48, 1.62, -4.3, -1.3, 0.8], "bonds_at_the_saddle": "Si–Br 3.20 Å", "log10_prefactor": 13.0}, {"step": "SiBr* + Br* → SiBr2(g)", "times": "2", "note": "No minimum was found for SiBr2*, whose pieces stand for it.", "rev-vdW-DF2": [3.42, 3.42, -18.8, -12.7, -8.4], "r²SCAN+rVV10": [3.62, 3.62, -21.0, -14.4, -9.9], "optB88-vdW": [3.43, 3.43, -19.0, -12.8, -8.5], "RPBE": [2.43, 2.43, -8.3, -4.0, -1.0], "log10_prefactor": 17.4}]}, {"dose": "SiH4", "sum": "TiBr3* + 4 SiH4(g) → TiSi2(s) + 8 H2(g) + 3 Br* + 2 Si*", "steps": [{"step": "TiBr3* → TiBr2* + Br*", "rev-vdW-DF2": [-0.2, 0.49, 7.2, 8.1, 8.8], "r²SCAN+rVV10": [-0.15, 0.56, 6.5, 7.5, 8.2], "optB88-vdW": [-0.21, 0.54, 6.6, 7.7, 8.4], "RPBE": [-0.21, 0.62, 5.8, 6.9, 7.7], "bonds_at_the_saddle": "Ti–Br 3.47 Å", "log10_prefactor": 12.4}, {"step": "TiBr2* → TiBr* + Br*", "rev-vdW-DF2": [0.76, 0.95, 2.6, 4.3, 5.6], "r²SCAN+rVV10": [0.83, 1.04, 1.6, 3.5, 4.9], "optB88-vdW": [0.75, 0.96, 2.4, 4.2, 5.5], "RPBE": [0.72, 0.97, 2.3, 4.1, 5.4], "bonds_at_the_saddle": "Ti–Br 3.75 Å", "log10_prefactor": 12.7}, {"step": "SiH4(g) → SiH4*", "times": "4", "rev-vdW-DF2": [-1.11, 0.0, 5.2, 5.1, 5.1], "r²SCAN+rVV10": [-1.18, 0.0, 5.2, 5.1, 5.1], "optB88-vdW": [-1.02, 0.0, 5.2, 5.1, 5.1], "RPBE": [-0.44, 0.0, 5.2, 5.1, 5.1]}, {"step": "TiBr* → Ti* + Br*", "rev-vdW-DF2": [0.63, 0.75, 4.3, 5.7, 6.7], "r²SCAN+rVV10": [0.69, 0.79, 3.9, 5.3, 6.4], "optB88-vdW": [0.61, 0.74, 4.4, 5.8, 6.7], "RPBE": [0.63, 0.76, 4.2, 5.6, 6.6], "bonds_at_the_saddle": "Ti–Br 3.44 Å", "log10_prefactor": 12.3}, {"step": "SiH4* → SiH3* + H*", "times": "4", "rev-vdW-DF2": [-0.57, 0.07, 12.8, 12.9, 13.0], "r²SCAN+rVV10": [-0.65, 0.09, 12.7, 12.8, 12.9], "optB88-vdW": [-0.52, 0.09, 12.6, 12.7, 12.8], "RPBE": [-0.57, 0.06, 12.9, 13.0, 13.0], "bonds_at_the_saddle": "Si–H 2.00 Å", "log10_prefactor": 13.5}, {"step": "SiH3* → SiH2* + H*", "times": "4", "rev-vdW-DF2": [-0.07, 0.37, 9.9, 10.6, 11.0], "r²SCAN+rVV10": [-0.07, 0.4, 9.7, 10.3, 10.8], "optB88-vdW": [-0.06, 0.36, 10.0, 10.7, 11.1], "RPBE": [-0.03, 0.41, 9.5, 10.2, 10.7], "bonds_at_the_saddle": "Si–H 2.75 Å", "log10_prefactor": 13.8}, {"step": "SiH2* → SiH* + H*", "times": "4", "rev-vdW-DF2": [0.02, 0.31, 10.5, 11.0, 11.4], "r²SCAN+rVV10": [0.13, 0.35, 10.1, 10.7, 11.1], "optB88-vdW": [0.03, 0.34, 10.2, 10.7, 11.2], "RPBE": [0.09, 0.32, 10.4, 10.9, 11.3], "bonds_at_the_saddle": "Si–H 2.15 Å", "log10_prefactor": 13.7}, {"step": "SiH* → Si* + H*", "times": "4", "rev-vdW-DF2": [-0.06, 0.19, 11.5, 11.9, 12.1], "r²SCAN+rVV10": [-0.04, 0.22, 11.2, 11.6, 11.8], "optB88-vdW": [-0.04, 0.22, 11.2, 11.6, 11.8], "RPBE": [-0.04, 0.19, 11.6, 11.9, 12.1], "bonds_at_the_saddle": "Si–H 1.98 Å", "log10_prefactor": 13.5}, {"step": "2 H* → H2*", "times": "8", "rev-vdW-DF2": [0.09, 0.53, 7.7, 8.7, 9.4], "r²SCAN+rVV10": [0.08, 0.51, 8.0, 8.9, 9.5], "optB88-vdW": [0.07, 0.58, 7.2, 8.2, 9.0], "RPBE": [0.02, 0.5, 8.0, 8.9, 9.6], "bonds_at_the_saddle": "H–H 1.12 Å", "log10_prefactor": 13.3}, {"step": "H2* → H2(g)", "times": "8", "rev-vdW-DF2": [0.39, 0.39, 10.4, 10.9, 11.3], "r²SCAN+rVV10": [0.43, 0.43, 9.9, 10.5, 11.0], "optB88-vdW": [0.38, 0.38, 10.4, 11.0, 11.3], "RPBE": [0.17, 0.17, 12.7, 12.8, 12.9], "log10_prefactor": 14.3}, {"step": "Ti* → Ti(s)", "reaction_energy_eV": {"rev-vdW-DF2": -0.28, "r²SCAN+rVV10": -0.21, "optB88-vdW": -0.27, "RPBE": -0.27}}, {"step": "1/2 Ti(s) + Si* → 1/2 TiSi2(s)", "times": "2", "reaction_energy_eV": {"rev-vdW-DF2": -0.21, "r²SCAN+rVV10": -0.22, "optB88-vdW": -0.13, "RPBE": -0.18}}]}]}, "competing_reactions": {"fastest_steps_of_each_reactant_and_ligand": {"TiBr4*": [{"step": "TiBr4* → TiBr3* + Br*, with no saddle by assumption", "note": "Many starts of TiBr4* fell apart as they relaxed on the learned potential PET-MAD, so the simulation lets it split and rejoin with no saddle, beside any path that has one. DFT didn't test that.", "reaction_energy_eV": {"rev-vdW-DF2": -0.84, "r²SCAN+rVV10": -0.89, "optB88-vdW": -0.96, "RPBE": -1.28}}, {"step": "TiBr4* → TiBr3* + Br*", "rev-vdW-DF2": [-0.84, 0.26, 9.7, 10.2, 10.6], "r²SCAN+rVV10": [-0.89, 0.33, 9.0, 9.7, 10.1], "optB88-vdW": [-0.96, 0.21, 10.3, 10.7, 11.0], "RPBE": [-1.28, 0.08, 11.6, 11.8, 11.9], "bonds_at_the_saddle": "Ti–Br 3.66 Å", "log10_prefactor": 12.5}, {"step": "TiBr4* + Si* → TiBr3* + SiBr*", "values": "as above"}, {"step": "TiBr4* → TiBr4(g)", "rev-vdW-DF2": [3.56, 3.56, -19.7, -13.3, -8.8], "r²SCAN+rVV10": [3.77, 3.77, -22.0, -15.2, -10.4], "optB88-vdW": [3.51, 3.51, -19.2, -12.8, -8.4], "RPBE": [1.71, 1.71, 0.0, 3.0, 5.0], "log10_prefactor": 18.0}], "SiH4*": [{"step": "SiH4* → SiH3* + H*", "values": "as above"}, {"step": "SiH4* → SiH4(g)", "rev-vdW-DF2": [1.11, 1.11, 4.5, 6.4, 7.8], "r²SCAN+rVV10": [1.18, 1.18, 3.7, 5.8, 7.2], "optB88-vdW": [1.02, 1.02, 5.5, 7.2, 8.5], "RPBE": [0.44, 0.44, 11.6, 12.3, 12.8], "log10_prefactor": 16.2}]}, "the_precursor_alone": {"about": "One dose and purge of the precursor on the clean face at 400 °C, in rev-vdW-DF2's simulation.", "gases_given_off_less_taken_up_per_nm2": {"TiBr4(g)": -2.5, "TiBr3(g)": 0.72, "SiBr2(g)": 0.039, "SiBr4(g)": 0.008}, "left_on_each_nm2": {"Si*": 4.4, "TiBr3*": 1.8, "TiBr2*": 0.97, "Br*": 0.38}, "doubt": "For its gases to leave at 400 °C, the model's crowding has to weaken their binding: TiBr3's by at least 1.9 eV. On a real face they may stay, or react in another way.", "one_of_its_routes": "TiBr4(g) → TiBr3* + Br*", "steps": [{"step": "TiBr4(g) → TiBr4*", "values": "as above"}, {"step": "TiBr4* → TiBr3* + Br*, with no saddle by assumption", "values": "as above"}]}, "by_thermodynamics": {"about": "Each reactant's most favourable overall reaction by itself or with the film, whatever its rate, among the calculated solids and this network's gases, by rev-vdW-DF2's free energy at 300 °C.", "TiBr4": "none", "SiH4": {"reaction": "SiH4(g) → Si(s) + 2 H2(g)", "electronic energy, and free energy at 200, 300 and 400 °C with each gas at 1 bar, in eV": {"rev-vdW-DF2": [-0.24, -0.74, -0.84, -0.94], "r²SCAN+rVV10": [-0.18, -0.69, -0.78, -0.88], "optB88-vdW": [-0.2, -0.7, -0.8, -0.9], "RPBE": [0.0, -0.51, -0.6, -0.7]}, "agreement": "The functionals agree on the sign at 300 °C, where they differ by up to 0.24 eV, or 32% of its mean size."}}, "decomposition_in_the_gas": {"method": "Single points in Gaussian bases in our DFT code, on PBE0-D3(BJ) structures, for the single steps that a search with the learned potential OrbMol-v2 found likeliest. Saddles have transition-state theory's rates, and bonds that break without one a ceiling, from rejoining at every collision. The rates are for 10 Pa of the vapour in 100 Pa of N2, and are forward ones alone, so less is lost where the products rejoin. Surfaces, chains and routes of several steps aren't counted, and can be far faster. Against 5 measured rates of silanes' and aluminium alkyls' eliminations at high pressure, the rates were off by a mean factor of 18.1 in ωB97M-V, 19.8 in PBE0-D3(BJ) and 86.0 in r²SCAN-D4. As free-energy barriers, in ωB97M-V, 8 differences between them of over 0.2 eV (0.68 on average) were 29% off, and 100% had the right sign. So ωB97M-V missed our pass mark (tenfold, with differences under 50% off and 85% right in sign). No transition metal's rate was checked, nor the slowing at low pressure. These rates aren't in the simulation.", "TiBr4": {"fastest_at_400_°C": "TiBr4 → TiBr3 + Br", "doubts": ["Some of these results are doubtful; see the notes after them."], "log10 of a ceiling on the calculated channels' forward rate per second at 200, 300 and 400 °C": {"ωB97M-V": [-13.8, -9.1, -5.9], "PBE0-D3(BJ)": [-16.9, -11.6, -7.9], "r²SCAN-D4": [-20.5, -14.4, -10.3], "ωB97M(2)": [-18.9, -13.2, -9.3], "CCSD(T)": [-18.2, -12.6, -8.8]}, "notes_on_the_results": {"doubts": ["ωB97M-V's energy of TiBr4 → TiBr3 + Br is 44 kJ/mol below CCSD(T)'s 334 (both electronic), so the main value is unsure."]}}, "SiH4": {"fastest_at_400_°C": "SiH4 → SiH2 + H2", "doubts": ["This molecule is one of the check's. At 837 °C and high pressure, ωB97M-V's rate for single molecules is 7.4 times too slow."], "log10 of the calculated channels' forward rate per second at 200, 300 and 400 °C": {"ωB97M-V": [-13.9, -9.4, -6.3], "PBE0-D3(BJ)": [-14.8, -10.2, -6.9], "r²SCAN-D4": [-15.2, -10.5, -7.2], "ωB97M(2)": [-14.9, -10.2, -7.0], "CCSD(T)": [-14.4, -9.8, -6.7]}}}}, "simulated_growth": {"about": "Simulated every 25 °C. Growth is the metal's atoms a nm² in the last cycle, and counts from 0.15. It's unlimited, as in chemical vapour deposition, if it's over 30 or if a dose of the precursor by itself still deposits over a quarter as much after 200 to 1,900 s of it, on the shared steps, which lack any traps or routes that this cycle's add. That deposit may then still be changing, by tenfold or more. What one reactant deposits otherwise is named at about that share, and etching is a net loss of the metal. Such rates assume an endless supply of gas. Self-limited growth needn't be saturated, since the cycle may clear the residues that stop a reactant by itself. A window is where growth is self-limited, the metal's share of the deposit is within 9 at.% of the film's, the precursor doesn't go on depositing with its residues, and no foreign solid is named. One is named only if it's favoured at the end of every dose (in unlimited growth, of the precursor's), among the elements and the incomplete set of compounds, nearly all binary, that were calculated. The face also has to hold over one atom a nm² of each of its foreign elements, even if only in whole ligands, so a solid may be favoured within a window too. Of several, the one that gains most for each of its atoms is named, though another may be more stable. All four functionals put every checked deposition from a halide, a carbonyl or RuO4 too far uphill, by about half of its enthalpy's mean size, so a lack of growth, or etching, may be false even where they agree.", "doubt": "Up to 400 °C the film is etched as TiBr3 in only some functionals (400 °C in RPBE), so that may be their error. Near or below the simulated amounts of Si*, DFT's layers rebuild the face or react, so their saturation is unsure, and a real face may go on reacting. Whether rev-vdW-DF2 has a window rests on which adsorbates are assumed to crowd each other.", "rev-vdW-DF2": {"°C": [100, 150, 200, 250, 300, 350, 400], "Ti in a cycle": [0, 0, 0, 0, 0, 0, 0.28], "Si in a cycle": [0, 0, 0, 0, 0, 0.0071, 0.56], "Ti from the precursor alone": [0, 0, 0, 0, 0, -0.16, "etches all within reach"], "at_375_°C_where_the_cycles_give_no_growth": {"left_on_each_nm2": {"Si*": 15, "TiBr3*": 2.6, "Br*": 0.16, "TiBr2*": 0.14}, "most_limiting_step": "TiBr* → Ti* + Br*, in the dose and purge of SiH4. Its barrier on the bare face is 0.75 eV. Made ten times faster both ways, it raises the growth a few cycles later from 0.037 to 0.31, the most of 16 tried that pile up no residue. Over the last 20 of 200 more cycles the mean growth is 0.31 with that haste, and 0.037 without. It makes a bare adatom, which real growth may not need."}}, "r²SCAN+rVV10": {"outcomes": {"50 to 500 °C": "no growth of TiSi2", "525 °C": "self-limited growth; a dose converts or removes nearly all of the main solid within reach, so the amounts may depend on that assumed depth", "550 to 650 °C": "etching; a dose converts or removes nearly all of the main solid within reach, so the amounts may depend on that assumed depth"}, "°C": [100, 150, 200, 250, 300, 350, 400], "Ti in a cycle": [0, 0, 0, 0, 0, 0, 0.019], "Si in a cycle": [0, 0, 0, 0, 0, 0, 0.037], "Ti from the precursor alone": [0, 0, 0, 0, 0, -0.1, "etches all within reach"], "at_400_°C_where_the_cycles_give_no_growth": {"left_on_each_nm2": {"Si*": 15, "TiBr3*": 2.7, "TiBr2*": 0.085}, "most_limiting_step": "TiBr* → Ti* + Br*, in the dose and purge of SiH4. Its barrier on the bare face is 0.79 eV. Made ten times faster both ways, it raises the growth a few cycles later from 0.019 to 0.073, the most of 16 tried that pile up no residue. Over the last 20 of 200 more cycles the mean growth is 0.073 with that haste, and 0.019 without. It makes a bare adatom, which real growth may not need."}}, "optB88-vdW": {"°C": [100, 150, 200, 250, 300, 350, 400], "Ti in a cycle": [0, 0, 0, 0, 0, 0.0097, 0.33], "Si in a cycle": [0, 0, 0, 0, 0, 0.019, 0.66], "Ti from the precursor alone": [0, 0, 0, 0, -0.0057, -0.23, "etches all within reach"], "at_375_°C_where_the_cycles_give_no_growth": {"left_on_each_nm2": {"Si*": 14, "TiBr3*": 2.5, "TiBr2*": 0.23, "Br*": 0.23}, "most_limiting_step": "TiBr* → Ti* + Br*, in the dose and purge of SiH4. Its barrier on the bare face is 0.74 eV. Made ten times faster both ways, it raises the growth a few cycles later from 0.13 to 0.34, the most of 14 tried that pile up no residue. Over the last 20 of 200 more cycles the mean growth is 0.34 with that haste, and 0.13 without. It makes a bare adatom, which real growth may not need."}}, "RPBE": {"outcomes": {"50 to 275 °C": "no growth of TiSi2", "400 °C": "etching", "425 to 650 °C": "etching; a dose converts or removes nearly all of the main solid within reach, so the amounts may depend on that assumed depth"}, "°C": [100, 150, 200, 250, 300, 350, 400], "Ti in a cycle": [0, 0, 0, 0, 0.16, 1.3, -0.92], "Si in a cycle": [0, 0, 0, 0, 0.32, 2.6, -1.9], "Ti from the precursor alone": [0, 0, 0, -0.015, "etches all within reach", "etches all within reach", "etches all within reach"], "at_275_°C_where_the_cycles_give_no_growth": {"left_on_each_nm2": {"Si*": 14, "TiBr3*": 1.3, "TiBr2*": 1.1, "Br*": 0.62}, "most_limiting_step": "TiBr* → Ti* + Br*, in the dose and purge of SiH4. Its barrier on the bare face is 0.76 eV. Made ten times faster both ways, it raises the growth a few cycles later from 0.018 to 0.13, the most of 13 tried that pile up no residue. Over the last 20 of 200 more cycles the mean growth is 0.13 with that haste, and 0.018 without. It makes a bare adatom, which real growth may not need."}}, "rev-vdW-DF2, if every adsorbate crowds every other": {"50 to 425 °C": "no growth of TiSi2", "450 to 575 °C": "self-limited growth", "600 to 650 °C": "no growth of TiSi2"}}, "one_simulated_cycle": {"about": "Cycle 7 of rev-vdW-DF2's simulation at 400 °C, on each nm². Only the largest amounts are given.", "doses": [{"dose": "TiBr4", "gases_given_off_less_taken_up": {"TiBr4(g)": -2.7, "TiBr3(g)": 2.4, "SiBr2(g)": 1.6}, "left_after_its_purge": {"Si*": 14, "TiBr3*": 2.6, "TiBr2*": 0.17, "Br*": 0.17}, "change_in_solids": {"TiSi(s)": 0.027}}, {"dose": "SiH4", "gases_given_off_less_taken_up": {"H2(g)": 4.6, "SiH4(g)": -2.3, "SiBr2(g)": 0.11, "SiH3Br(g)": 0.038, "HBr(g)": 0.015}, "left_after_its_purge": {"Si*": 15, "TiBr3*": 2.4, "Br*": 0.59, "TiBr2*": 0.18}, "change_in_solids": {"TiSi2(s)": 0.27, "TiSi(s)": -0.027}}]}, "simulated_window_up_to_400_°C": {"rev-vdW-DF2": "400 °C", "r²SCAN+rVV10": "none", "optB88-vdW": "400 °C", "RPBE": "300 to 375 °C", "agreement": "The functionals disagree on whether there is one.", "rev-vdW-DF2, if every adsorbate crowds every other": "none", "rev-vdW-DF2, if the steps whose tops weren't found have no barrier": "400 °C", "rev-vdW-DF2, if a metal atom can join or leave the film with one halogen, as at a kink": "300 to 400 °C"}}